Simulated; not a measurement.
{"property": "how strain changes a hop's barrier", "host": "fcc Rh", "formula": "Rh", "defect": "Ta on a site of Rh paired with a vacancy of Rh", "symbol": "Ta_Rh–v_Rh", "method": "Plane-wave PAW DFT, in a supercell of 108 sites with 4×4×4 k-points, Methfessel–Paxton smearing of 0.2 eV and the defect's own symmetry, at 0 K and without vibrations, dispersion or spin–orbit coupling. The starts are the lowest form and the highest saddle of the lowest path for long-range travel that a search with elastic bands had found in r²SCAN, without strain and with an older build. That path keeps the vacancy within 3.9 Å of the guest. PBEsol relaxed the atoms to 0.005 eV/Å without strain, and to 0.01 at each strain of the series. The saddle, to twice those forces, came from a minimum-mode search on 2×2×2 k-points that tested its curvature and order once but not its ends, and was mostly followed by relaxations across that mode and our own Newton steps along it. r²SCAN and RPBE each moved the atoms again, without strain. Each method has its own lattice and elastic constants, and its cutoff's middle is 390 eV in PBEsol, 450 eV in r²SCAN and 390 eV in RPBE. Each relaxed cell was searched for lower electronic states of that symmetry. A strained one starts from the unstrained structure and magnetic order, so another form may come lower under strain. Dipoles come from the stress less the perfect supercell's, averaged over the defect's own symmetry.", "known_error": "This kind missed its check against measurements. The main methods missed five measured migration volumes, all small and four of them in metals, by 93% of their mean size on average, and one in its sign. PBEsol came within 15% on average of ten activation volumes of diffusion in Cu, Ag, Au and Al, but those are mostly the vacancy's formation. Five interstitials' anisotropies at rest in bcc metals came within 4% on average, though four were measured only as one range. No compound or saddle's anisotropy was checked. The k-mesh suits the barrier and the migration volume, in which its error mostly cancels, but is coarse for each state's own relaxation volume and dipole. ", "definitions": "Strain and stress are positive in tension. The conventional cell's a lies along x and its b in the plane of x and y, and tensors are listed as xx, yy, zz, yz, xz and xy. The elastic dipole is minus the formation energy's slope in the strain, with the atoms' chemical potentials fixed. The relaxation volume is that energy's slope in the pressure, where 1 Å³ is 6.24 meV/GPa. It's the crystal's change of volume at a fixed number of sites. An atom's listed neighbours are only its nearest, and may leave out bonds that are over about a tenth longer. So these volumes and the series leave out the new site that a vacancy's atom may take elsewhere, which its formation volume and enthalpy would include. The barrier is the saddle's energy over the lowest form's, which needn't lie beside it, and leaves out the defect's formation. The migration dipole is the saddle's less the mean over the lowest form's orientations, and a positive migration volume means that pressure raises the barrier. Under biaxial strain the crystal is a film on the named plane with a free face, and under uniaxial stress a bar along the named direction with free sides, both by linear elasticity. Slopes are for the printed orientation under each equivalent plane or direction. The series takes at each sign the one that lowers the energy most, as if the defect could turn, and does so for the form and the saddle separately, so it gives the easiest copy of this hop, which needn't be enough for long-range travel. The barrier's slopes hold only while a strain splits the lowest form's orientations by less than kT.", "notes": ["Another saddle on the path lay within 0.15 eV of this one, and could become the highest under strain.", "Another form lay within 0.15 eV of the lowest, and could fall below it under strain."], "host_crystal": {"space_group": "Fm-3m", "a_b_c_Å": {"PBEsol": [3.78, 3.78, 3.78], "r²SCAN": [3.8, 3.8, 3.8], "RPBE": [3.853, 3.853, 3.853]}, "volume_per_atom_Å3": {"PBEsol": 13.5, "r²SCAN": 13.72, "RPBE": 14.3}, "bulk_modulus_GPa": {"PBEsol": 296, "r²SCAN": 282, "RPBE": 239}, "elastic_constants_in_PBEsol_GPa": {"C11": 473, "C12": 208, "C44": 214}}, "lowest_form": {"structure_in_PBEsol": {"point_group_within_0.04_Å": "mm2", "in_words": "One Ta has 11 Rh at 2.62 to 2.73 Å, and lies on a site of Rh, which in the perfect crystal has 12 neighbours at a mean 2.67 Å. A site of Rh, which in the perfect crystal has 12 neighbours at a mean 2.67 Å, is empty, with 1 Ta at 2.58 Å and 11 Rh at 2.63 to 2.65 Å from its middle.", "nearest_atoms_Å": ["Ta -0.91 -0.91 0.00", "Rh 0.92 -0.95 1.88", "Rh -0.95 2.77 0.00", "Rh -0.95 0.92 1.88", "Rh 2.77 -0.95 0.00", "Rh 0.92 -0.95 -1.88", "Rh -0.95 0.92 -1.88", "Rh 0.92 2.78 1.87", "Rh 2.78 0.92 1.87", "Rh 0.92 2.78 -1.87", "Rh 2.78 0.92 -1.87", "Rh 2.78 2.78 0.00", "Rh -2.86 0.92 0.00", "Rh 0.92 -2.86 0.00", "Rh -2.86 -0.97 1.89", "Rh -0.97 -2.86 1.89", "Rh -2.86 -0.97 -1.89", "Rh -0.97 -2.86 -1.89", "Rh -2.85 -2.85 0.00"]}, "Bader_charges_and_volumes_in_PBEsol": "Ta +1.48 e and 12.5 Å³", "elastic_dipole_eV": {"PBEsol": [-3.1, -3.1, -2.0, 0.0, 0.0, -1.2], "r²SCAN": [-3.1, -3.1, -2.2, 0.0, 0.0, -1.2], "RPBE": [-2.6, -2.6, -1.8, 0.0, 0.0, -1.0]}, "relaxation_volume_Å3": {"PBEsol": -1.5, "r²SCAN": -1.6, "RPBE": -1.6}}, "saddle": {"structure_in_PBEsol": {"point_group_within_0.04_Å": "m", "in_words": "One Ta has 12 Rh at 2.62 to 2.87 Å, and lies on a site of Rh, which in the perfect crystal has 12 neighbours at a mean 2.67 Å. One Rh lies between the sites, with 4 Rh at 2.45 to 2.46 Å. A site of Rh, which in the perfect crystal has 12 neighbours at a mean 2.67 Å, is empty, with 1 Ta at 2.56 Å and 10 Rh at 2.58 to 2.81 Å from its middle. A site of Rh, which in the perfect crystal has 12 neighbours at a mean 2.67 Å, is empty, with 11 Rh at 2.56 to 2.81 Å from its middle.", "nearest_atoms_Å": ["Ta -0.65 -2.06 0.00", "Rh 0.21 0.68 0.00", "Rh 1.18 1.67 2.02", "Rh 1.18 1.67 -2.02", "Rh -0.75 -0.28 2.05", "Rh -0.75 -0.28 -2.05", "Rh -2.52 -0.19 0.00", "Rh 2.96 1.59 0.00", "Rh 1.12 3.46 0.00", "Rh 1.16 -2.11 1.89", "Rh 1.16 -2.11 -1.89", "Rh 3.02 -2.12 0.00", "Rh -2.59 3.50 0.00", "Rh -2.60 1.65 1.88", "Rh -0.74 3.51 1.88", "Rh -2.60 1.65 -1.88", "Rh -0.74 3.51 -1.88", "Rh 3.03 -0.26 1.88", "Rh 3.03 -0.26 -1.88", "Rh 1.17 -4.02 0.00"]}, "Bader_charges_and_volumes_in_PBEsol": "Ta +1.47 e and 12.2 Å³; Rh -0.02 e and 16.3 Å³", "elastic_dipole_eV": {"PBEsol": [-3.3, -1.1, 11.7, 0.0, 0.0, -2.1], "r²SCAN": [-2.9, -0.8, 11.0, 0.0, 0.0, -2.3], "RPBE": [-2.6, -0.7, 10.3, 0.0, 0.0, -1.9]}, "relaxation_volume_Å3": {"PBEsol": 1.3, "r²SCAN": 1.4, "RPBE": 1.6}}, "hop": {"largest_moves_between_its_ends": "Rh by (1.9, -1.8, 0.0) Å", "barrier_eV": {"PBEsol": 2.01, "r²SCAN": 1.9, "RPBE": 1.74}, "migration_dipole_eV": {"PBEsol": [-0.5, 1.6, 14.5, 0.0, 0.0, -2.1], "r²SCAN": [-0.1, 2.0, 13.8, 0.0, 0.0, -2.3], "RPBE": [-0.2, 1.6, 12.6, 0.0, 0.0, -1.9]}, "migration_volume_Å3": {"PBEsol": 2.8, "r²SCAN": 3.0, "RPBE": 3.1}, "slopes_of_the_barrier": {"meV_per_%_of_biaxial_strain": {"(1 1 1), (1 1 -1)": {"PBEsol": -98, "r²SCAN": -99, "RPBE": -89}, "(1 -1 -1), (1 -1 1)": {"PBEsol": -55, "r²SCAN": -53, "RPBE": -50}}, "meV_per_%_of_strain_under_uniaxial_stress": {"[1 0 0]": {"PBEsol": 54, "r²SCAN": 50, "RPBE": 45}, "[0 1 0]": {"PBEsol": 26, "r²SCAN": 22, "RPBE": 21}, "[0 0 1]": {"PBEsol": -141, "r²SCAN": -132, "RPBE": -122}}}, "classical_rates_with_an_assumed_prefactor_of_1e13_per_s": {"at_400_°C": {"log10_of_hops_per_s": {"PBEsol": -2.1, "r²SCAN": -1.2, "RPBE": 0.0}, "factor_at_1_GPa_of_pressure": {"PBEsol": 0.74, "r²SCAN": 0.73, "RPBE": 0.71}, "range_of_the_methods_in_decades": 2.0}}}, "agreement_of_the_methods": "Each of the defect's volumes and slopes has 3 methods. Of the 8 that aren't close to zero, they agree on every sign, and their range is a median 12% of the largest size.", "series_in_PBEsol": {"hydrostatic_pressure": {"volume_change_%": [-1.5, 0.0, 1.5], "pressure_GPa": [4.63, 0.0, -4.26], "lowest_form": {"mean_distance_from_Ta_to_its_11_nearest_Rh_Å": [2.664, 2.676, 2.689], "mean_distance_from_an_empty_site_of_Rh_to_its_neighbours_Å": [2.619, 2.636, 2.653]}, "saddle": {"mean_distance_from_Ta_to_its_12_nearest_Rh_Å": [2.697, 2.71, 2.723], "mean_distance_from_an_empty_site_of_Rh_to_its_neighbours_less_any_that_has_left_its_site_Å": [2.671, 2.688, 2.703]}, "barrier_eV": [2.089, 2.01, 1.934]}, "biaxial_strain_on_(1 1 1)_unless_another_is_named": {"strain_%": [-2.0, -1.0, 0.0, 1.0, 2.0], "stress_GPa": [-14.8, -6.96, 0.0, 6.14, 11.53], "volume_change_per_unit_strain": 1.47, "lowest_form": {"plane": ["(1 -1 -1)", "(1 -1 -1)", null, "(1 1 1)", "(1 1 1)"], "mean_distance_from_Ta_to_its_11_nearest_Rh_Å": [2.655, 2.665, 2.676, 2.69, 2.704], "mean_distance_from_an_empty_site_of_Rh_to_its_neighbours_Å": [2.604, 2.62, 2.636, 2.652, 2.668]}, "saddle": {"plane": ["(1 -1 -1)", "(1 -1 -1)", null, "(1 1 1)", "(1 1 1)"], "mean_distance_from_Ta_to_its_12_nearest_Rh_Å": [2.687, 2.698, 2.71, 2.724, 2.737], "mean_distance_from_an_empty_site_of_Rh_to_its_neighbours_less_any_that_has_left_its_site_Å": [2.655, 2.671, 2.688, 2.702, 2.716]}, "barrier_eV": [2.089, 2.065, 2.01, 1.92, 1.817]}, "uniaxial_stress_along_[1 0 0]_unless_another_is_named": {"strain_%": [-1.0, 0.0, 1.0], "stress_GPa": [-3.49, 0.0, 3.43], "volume_change_per_unit_strain": 0.39, "lowest_form": {"direction": ["[1 0 0]", null, "[0 0 1]"], "mean_distance_from_Ta_to_its_11_nearest_Rh_Å": [2.674, 2.676, 2.682], "mean_distance_from_an_empty_site_of_Rh_to_its_neighbours_Å": [2.632, 2.636, 2.64]}, "saddle": {"direction": ["[1 0 0]", null, "[0 0 1]"], "mean_distance_from_Ta_to_its_12_nearest_Rh_Å": [2.709, 2.71, 2.715], "mean_distance_from_an_empty_site_of_Rh_to_its_neighbours_less_any_that_has_left_its_site_Å": [2.683, 2.688, 2.692]}, "barrier_eV": [1.956, 2.01, 1.88]}}, "run_times": ["PBEsol relaxation and search for lower states of the perfect supercell, in the DFT code (108 atoms): 56 s on 32 vCPUs (AMD EPYC).", "PBEsol relaxation and search for lower states, in the DFT code (107 atoms): 536 s on 32 vCPUs (Intel Xeon).", "PBEsol relaxations and searches for lower states under strain of the perfect supercell, in the DFT code, 5 runs (108 atoms): 118 to 421 s each on 32 vCPUs (AMD EPYC).", "PBEsol relaxations and searches for lower states under strain, in the DFT code, 3 runs (107 atoms): 833 to 5,080 s each on 32 vCPUs (AMD EPYC, Intel Xeon).", "PBEsol saddle search, in the DFT code (107 atoms): 655 s on 32 vCPUs (Intel Xeon).", "PBEsol saddle search and search for lower states, in the DFT code (107 atoms): 748 s on 32 vCPUs (AMD EPYC).", "PBEsol saddle searches and searches for lower states under strain, in the DFT code, 3 runs (107 atoms): 1,229 to 3,691 s each on 32 vCPUs (AMD EPYC, Intel Xeon).", "r²SCAN relaxation and search for lower states of the perfect supercell, in the DFT code (108 atoms): 114 s on 32 vCPUs (AMD EPYC).", "r²SCAN relaxation and search for lower states, in the DFT code (107 atoms): 841 s on 32 vCPUs (AMD EPYC).", "r²SCAN saddle search and search for lower states, in the DFT code (107 atoms): 4,551 s on 32 vCPUs (Intel Xeon).", "RPBE relaxation and search for lower states of the perfect supercell, in the DFT code (108 atoms): 70 s on 32 vCPUs (AMD EPYC).", "RPBE relaxation and search for lower states, in the DFT code (107 atoms): 1,675 s on 32 vCPUs (Intel Xeon).", "RPBE saddle search and search for lower states, in the DFT code (107 atoms): 692 s on 32 vCPUs (AMD EPYC)."]}